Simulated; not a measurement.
{"formula": "LaFeGe2", "space_group": "P-1", "property": "electric field gradients and quadrupole couplings", "method": {"name": "r²SCAN", "program": "dft", "known_error": "In our tests on 74 crystals, none a known magnet or with a U, 83 quadrupole couplings lay typically 10% from the measured ones, but small ones can be far off, and in four salts with nearly degenerate d orbitals Fe's Mössbauer splittings were mostly 1.6 to 3 times too large."}, "notes": ["The gradients are for atoms at rest. Vzz is the tensor's principal value of largest size. A coupling is the size of eQVzz/h, for the isotope's tabulated quadrupole moment Q (Stone, IAEA, INDC(NDS)-0833, 2021). A site's number counts its element's sites in the structure's order.", "The gradients are those of the magnetic state, whose order, uneven filling of the orbitals or slight distortion can give a site a gradient or an asymmetry that the structure's symmetry forbids. Where it makes a site's atoms differ, the largest is given. An NQR line leaves out the hyperfine field of that order, which would split it.", "The remaining notes are on the crystal's structure and ground state.", "r²SCAN puts the magnetic metals Cr, Fe and Co too low in energy beside many of their compounds, so one that has been made can seem unstable, most of all where that element is among its competing phases.", "r²SCAN can give a metal moments that are too large, or that the real one lacks, and can choose the wrong order."], "caution": "Some of these results are doubtful; see the notes after them.", "values": {"sites": {"La": {"Vzz_1e21_V_per_m2": -1.81, "asymmetry": 0.71, "Vzz_axis": "at 61° to its shortest bond (to Fe)", "isotope": "139La", "quadrupole_coupling_size_MHz": 9.0, "highest_NQR_line_MHz": 1.83}, "Fe": {"Vzz_1e21_V_per_m2": 3.76, "asymmetry": 0.45}, "Ge1": {"Vzz_1e21_V_per_m2": 10.5, "asymmetry": 0.63, "isotope": "73Ge", "quadrupole_coupling_size_MHz": 49.7, "highest_NQR_line_MHz": 8.01}, "Ge2": {"Vzz_1e21_V_per_m2": -6.08, "asymmetry": 0.27, "isotope": "73Ge", "quadrupole_coupling_size_MHz": 28.8, "highest_NQR_line_MHz": 4.77}}}, "structure": {"cell": {"a": 4.325, "b": 4.47, "c": 8.644, "alpha": 104.26, "beta": 90.07, "gamma": 90.22}, "sites": [["La", "2i", 0.2481, 0.1146, 0.2102], ["Fe", "2i", 0.223, 0.361, 0.6245], ["Ge", "2i", 0.2462, 0.4506, 0.9091], ["Ge", "2i", 0.27, 0.786, 0.5003]], "relaxed_in": "r²SCAN", "starting_structure": "a guess, made by putting other elements into another crystal's structure, and relaxing or resizing it with learned potentials"}, "ground_state": {"method": "r²SCAN", "program": "dft", "energy_above_hull_meV_per_atom": 45, "magnetic_order": "antiferromagnetic"}, "notes_on_the_results": {"notes": ["At Fe, Ge1 and Ge2, a coarser mesh of k-points may change the gradient by up to a quarter, or by 0.04 × 10²¹ V/m² where it is small.", "The remaining notes are on the crystal's structure and ground state.", "The crystal's relaxation began in space group Cmcm with 8 atoms in the primitive cell, and didn't keep that symmetry.", "Against the structure on which the magnetic orders were first compared, the lowest one's relaxation strains the crystal by up to 2.1% and shifts atoms by up to 0.25 Å."]}, "run_times": {"this_property": ["r²SCAN single point with electric field gradients, 2 runs (16 atoms, spin-polarised): 73 s (280 k-points) and 2.4 min (600 k-points) on 16 vCPUs (AMD EPYC)."]}}